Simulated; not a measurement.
{"series": "AlN with n Zn on cation sites and n Ti on cation sites, in a cell of 48 formula units, stress-free", "what_changes": "the number n", "about": "These values are gathered from the members' own records, and the series may have further members that aren't given here. A pair of members is compared in the methods that have both. The methods disagree on it if two put it in opposite orders, each by more than any stated margin, and it's otherwise too close to tell if one is within that margin. Signs are counted likewise. A percentage is null where the mean size is within the margin. Agreement between methods doesn't show that they're right.", "quantities": [{"quantity": "the rock salt phase's energy over the wurtzite phase's, in meV per formula unit", "methods_and_checks": ["DFT, from structures that the learned potential PET-MAD proposed. Each semilocal functional has its own relaxations, and any other method is a single point on those of r²SCAN+rVV10. Rock salt's cations are always quasi-random. The nearest checks against measurements follow, for r²SCAN+rVV10. The dopant's share past which rock salt is lower than wurtzite, against where it first appears in films: 33% off on 4 values (mark 25%). This missed our marks. It's 49% against 35 to 40% in AlScN, 37% against 58% in ZnMgO, and 19% against 30% in AlCrN."], "members": [{"member": "n = 0 (Al48N48)", "r²SCAN+rVV10": 300.9, "r²SCAN": 342.2, "PBEsol": 208.7, "LDA": 194.0, "HSE06": 290.4, "RPA@r²SCAN": 313.4}, {"member": "n = 2 (Al44Zn2Ti2N48)", "r²SCAN+rVV10": 298.6, "r²SCAN": 341.2, "PBEsol": 210.6, "LDA": 196.0, "HSE06": 292.8}, {"member": "n = 4 (Al40Zn4Ti4N48)", "r²SCAN+rVV10": 268.6, "r²SCAN": 312.5, "PBEsol": 186.5, "LDA": 171.0, "HSE06": 268.0}, {"member": "n = 6 (Al36Zn6Ti6N48)", "r²SCAN+rVV10": 245.4, "r²SCAN": 290.7, "PBEsol": 169.2, "LDA": 152.7, "HSE06": 250.8}, {"member": "n = 8 (Al32Zn8Ti8N48)", "r²SCAN+rVV10": 244.1, "r²SCAN": 290.8, "PBEsol": 173.6, "LDA": 156.4, "HSE06": 254.9}, {"member": "n = 12 (Al24Zn12Ti12N48)", "r²SCAN+rVV10": 211.5, "r²SCAN": 260.6, "PBEsol": 155.7, "LDA": 136.8, "HSE06": 232.6}], "agreement": {"margin": 2.0, "all methods": {"on_each_member's_sign": {"agree": 6, "disagree": 0}, "on_each_pair's_order": {"agree": 13, "disagree": 1, "too_close_to_tell": 1}}, "r²SCAN against r²SCAN+rVV10": {"on_each_member's_sign": {"agree": 6, "disagree": 0}, "on_each_pair's_order": {"agree": 13, "disagree": 0, "too_close_to_tell": 2}, "mean_difference": 44.8, "mean_absolute_difference_as_percent_of_the_mean_size": 17.1, "mean_absolute_difference_in_changes_between_members_as_percent_of_their_mean_size": 8.3}, "PBEsol against r²SCAN+rVV10": {"on_each_member's_sign": {"agree": 6, "disagree": 0}, "on_each_pair's_order": {"agree": 13, "disagree": 0, "too_close_to_tell": 2}, "mean_difference": -77.5, "mean_absolute_difference_as_percent_of_the_mean_size": 29.6, "mean_absolute_difference_in_changes_between_members_as_percent_of_their_mean_size": 37.9}, "LDA against r²SCAN+rVV10": {"on_each_member's_sign": {"agree": 6, "disagree": 0}, "on_each_pair's_order": {"agree": 13, "disagree": 0, "too_close_to_tell": 2}, "mean_difference": -93.7, "mean_absolute_difference_as_percent_of_the_mean_size": 35.8, "mean_absolute_difference_in_changes_between_members_as_percent_of_their_mean_size": 33.2}, "HSE06 against r²SCAN+rVV10": {"on_each_member's_sign": {"agree": 6, "disagree": 0}, "on_each_pair's_order": {"agree": 13, "disagree": 1, "too_close_to_tell": 1}, "mean_difference": 3.4, "mean_absolute_difference_as_percent_of_the_mean_size": 3.5, "mean_absolute_difference_in_changes_between_members_as_percent_of_their_mean_size": 33.7}}}, {"quantity": "the wurtzite phase's gap, in eV", "methods_and_checks": ["DFT, from structures that the learned potential PET-MAD proposed. Each semilocal functional has its own relaxations, and any other method is a single point on those of r²SCAN+rVV10. The gap counts a defect's level. The nearest checks against measurements follow. The HSE06 gap, against AlScN, AlBN, AlYN and ZnMgO films: 12% off on 13 values (mark 10%); the changes are 39% off; 7 of 8 go the right way. This missed our marks."], "members": [{"member": "n = 0 (Al48N48)", "r²SCAN+rVV10": 4.89, "r²SCAN": 4.9, "PBEsol": 4.11, "LDA": 4.42, "HSE06": 5.63, "G₀W₀@r²SCAN": 6.42}, {"member": "n = 2 (Al44Zn2Ti2N48)", "r²SCAN+rVV10": 3.1, "r²SCAN": 3.1, "PBEsol": 2.74, "LDA": 2.74, "HSE06": 4.22}, {"member": "n = 4 (Al40Zn4Ti4N48)", "r²SCAN+rVV10": 2.02, "r²SCAN": 2.02, "PBEsol": 1.76, "LDA": 1.74, "HSE06": 2.98}, {"member": "n = 6 (Al36Zn6Ti6N48)", "r²SCAN+rVV10": 1.43, "r²SCAN": 1.44, "PBEsol": 1.23, "LDA": 1.19, "HSE06": 2.38}, {"member": "n = 8 (Al32Zn8Ti8N48)", "r²SCAN+rVV10": 1.57, "r²SCAN": 1.58, "PBEsol": 1.35, "LDA": 1.32, "HSE06": 2.49}, {"member": "n = 12 (Al24Zn12Ti12N48)", "r²SCAN+rVV10": 1.38, "r²SCAN": 1.39, "PBEsol": 1.18, "LDA": 1.14, "HSE06": 2.26}], "agreement": {"margin": 0.03, "all methods": {"on_each_member's_sign": {"agree": 6, "disagree": 0}, "on_each_pair's_order": {"agree": 15, "disagree": 0}}, "r²SCAN against r²SCAN+rVV10": {"on_each_member's_sign": {"agree": 6, "disagree": 0}, "on_each_pair's_order": {"agree": 15, "disagree": 0}, "mean_difference": 0.00667, "mean_absolute_difference_as_percent_of_the_mean_size": 0.3, "mean_absolute_difference_in_changes_between_members_as_percent_of_their_mean_size": 0.3}, "PBEsol against r²SCAN+rVV10": {"on_each_member's_sign": {"agree": 6, "disagree": 0}, "on_each_pair's_order": {"agree": 15, "disagree": 0}, "mean_difference": -0.337, "mean_absolute_difference_as_percent_of_the_mean_size": 14.0, "mean_absolute_difference_in_changes_between_members_as_percent_of_their_mean_size": 14.9}, "LDA against r²SCAN+rVV10": {"on_each_member's_sign": {"agree": 6, "disagree": 0}, "on_each_pair's_order": {"agree": 15, "disagree": 0}, "mean_difference": -0.307, "mean_absolute_difference_as_percent_of_the_mean_size": 12.8, "mean_absolute_difference_in_changes_between_members_as_percent_of_their_mean_size": 6.7}, "HSE06 against r²SCAN+rVV10": {"on_each_member's_sign": {"agree": 6, "disagree": 0}, "on_each_pair's_order": {"agree": 15, "disagree": 0}, "mean_difference": 0.928, "mean_absolute_difference_as_percent_of_the_mean_size": 38.7, "mean_absolute_difference_in_changes_between_members_as_percent_of_their_mean_size": 9.4}}}, {"quantity": "the barrier to uniform reversal by the layered hexagonal structure, in meV per formula unit", "methods_and_checks": ["DFT, from structures that the learned potential PET-MAD proposed. Each semilocal functional has its own relaxations, and any other method is a single point on those of r²SCAN+rVV10. A barrier is its top over the starting state, so it leaves out the larger climb from any lower structure on the way. Barriers have no measured values. The nearest checks against measurements follow, for r²SCAN+rVV10. The steepest slope of a uniform reversal's energy against its polarisation, in stress-free cells, against alloy films' coercive fields: 4.0 times as large on 9 values (mark 50%). This missed our marks. In clamped AlScN it's 6 times. Films switch by nuclei and moving walls. That slope's relative changes, against those of coercive fields: the changes are 39% off; 12 of 14 go the right way. This met our marks."], "members": [{"member": "n = 0 (Al48N48)", "r²SCAN+rVV10": 226.2, "r²SCAN": 234.8, "PBEsol": 194.5, "LDA": 194.1, "HSE06": 223.6, "RPA@r²SCAN": 243.0}, {"member": "n = 2 (Al44Zn2Ti2N48)", "r²SCAN+rVV10": 205.3, "r²SCAN": 214.4, "PBEsol": 174.0, "LDA": 172.4, "HSE06": 203.6}, {"member": "n = 4 (Al40Zn4Ti4N48)", "r²SCAN+rVV10": 177.9, "r²SCAN": 187.5, "PBEsol": 147.1, "LDA": 144.3, "HSE06": 176.7}, {"member": "n = 6 (Al36Zn6Ti6N48)", "r²SCAN+rVV10": 158.1, "r²SCAN": 168.2, "PBEsol": 128.7, "LDA": 124.8, "HSE06": 158.5}, {"member": "n = 8 (Al32Zn8Ti8N48)", "r²SCAN+rVV10": 153.7, "r²SCAN": 164.4, "PBEsol": 124.2, "LDA": 119.3, "HSE06": 155.8}, {"member": "n = 12 (Al24Zn12Ti12N48)", "r²SCAN+rVV10": 114.5, "r²SCAN": 125.9, "PBEsol": 89.3, "LDA": 82.5, "HSE06": 118.8}], "agreement": {"margin": 2.0, "all methods": {"on_each_member's_sign": {"agree": 6, "disagree": 0}, "on_each_pair's_order": {"agree": 15, "disagree": 0}}, "r²SCAN against r²SCAN+rVV10": {"on_each_member's_sign": {"agree": 6, "disagree": 0}, "on_each_pair's_order": {"agree": 15, "disagree": 0}, "mean_difference": 9.92, "mean_absolute_difference_as_percent_of_the_mean_size": 5.7, "mean_absolute_difference_in_changes_between_members_as_percent_of_their_mean_size": 2.6}, "PBEsol against r²SCAN+rVV10": {"on_each_member's_sign": {"agree": 6, "disagree": 0}, "on_each_pair's_order": {"agree": 15, "disagree": 0}, "mean_difference": -29.7, "mean_absolute_difference_as_percent_of_the_mean_size": 17.2, "mean_absolute_difference_in_changes_between_members_as_percent_of_their_mean_size": 5.4}, "LDA against r²SCAN+rVV10": {"on_each_member's_sign": {"agree": 6, "disagree": 0}, "on_each_pair's_order": {"agree": 15, "disagree": 0}, "mean_difference": -33.0, "mean_absolute_difference_as_percent_of_the_mean_size": 19.1, "mean_absolute_difference_in_changes_between_members_as_percent_of_their_mean_size": 2.3}, "HSE06 against r²SCAN+rVV10": {"on_each_member's_sign": {"agree": 6, "disagree": 0}, "on_each_pair's_order": {"agree": 15, "disagree": 0}, "mean_difference": 0.217, "mean_absolute_difference_as_percent_of_the_mean_size": 1.2, "mean_absolute_difference_in_changes_between_members_as_percent_of_their_mean_size": 6.5}}}, {"quantity": "the barrier on the lowest free path found, in meV per formula unit", "methods_and_checks": ["DFT, from structures that the learned potential PET-MAD proposed. Each semilocal functional has its own relaxations, and any other method is a single point on those of r²SCAN+rVV10. A barrier is its top over the starting state, so it leaves out the larger climb from any lower structure on the way. On a free path the rows of atoms needn't reverse in step, so its barrier depends on the cell's size. The main method is r²SCAN+rVV10. The other methods have only the saddle that is highest in the main one. Barriers have no measured values. The nearest checks against measurements follow, for r²SCAN+rVV10. The steepest slope of a uniform reversal's energy against its polarisation, in stress-free cells, against alloy films' coercive fields: 4.0 times as large on 9 values (mark 50%). This missed our marks. In clamped AlScN it's 6 times. Films switch by nuclei and moving walls. That slope's relative changes, against those of coercive fields: the changes are 39% off; 12 of 14 go the right way. This met our marks."], "members": [{"member": "n = 0 (Al48N48)", "r²SCAN+rVV10": 95.0, "r²SCAN": 91.4, "PBEsol": 92.5, "LDA": 96.0, "HSE06": 92.0}, {"member": "n = 2 (Al44Zn2Ti2N48)", "r²SCAN+rVV10": 87.7, "r²SCAN": 84.2, "PBEsol": 85.1, "LDA": 88.7, "HSE06": 84.4}, {"member": "n = 4 (Al40Zn4Ti4N48)", "r²SCAN+rVV10": 81.0, "r²SCAN": 77.5, "PBEsol": 78.3, "LDA": 81.6, "HSE06": 77.1}, {"member": "n = 6 (Al36Zn6Ti6N48)", "r²SCAN+rVV10": 77.9, "r²SCAN": 74.5, "PBEsol": 75.3, "LDA": 78.7, "HSE06": 73.8}, {"member": "n = 8 (Al32Zn8Ti8N48)", "r²SCAN+rVV10": 86.8, "r²SCAN": 83.6, "PBEsol": 81.8, "LDA": 84.9, "HSE06": 82.9}, {"member": "n = 12 (Al24Zn12Ti12N48)", "note": "Its own record lists a doubt. ", "r²SCAN+rVV10": 77.6, "r²SCAN": 74.5, "PBEsol": 72.4, "LDA": 74.4, "HSE06": 73.7}], "agreement": {"margin": 2.0, "all methods": {"on_each_member's_sign": {"agree": 6, "disagree": 0}, "on_each_pair's_order": {"agree": 13, "disagree": 0, "too_close_to_tell": 2}}, "r²SCAN against r²SCAN+rVV10": {"on_each_member's_sign": {"agree": 6, "disagree": 0}, "on_each_pair's_order": {"agree": 13, "disagree": 0, "too_close_to_tell": 2}, "mean_difference": -3.38, "mean_absolute_difference_as_percent_of_the_mean_size": 4.0, "mean_absolute_difference_in_changes_between_members_as_percent_of_their_mean_size": 2.9}, "PBEsol against r²SCAN+rVV10": {"on_each_member's_sign": {"agree": 6, "disagree": 0}, "on_each_pair's_order": {"agree": 13, "disagree": 0, "too_close_to_tell": 2}, "mean_difference": -3.43, "mean_absolute_difference_as_percent_of_the_mean_size": 4.1, "mean_absolute_difference_in_changes_between_members_as_percent_of_their_mean_size": 17.0}, "LDA against r²SCAN+rVV10": {"on_each_member's_sign": {"agree": 6, "disagree": 0}, "on_each_pair's_order": {"agree": 13, "disagree": 0, "too_close_to_tell": 2}, "mean_difference": -0.283, "mean_absolute_difference_as_percent_of_the_mean_size": 1.7, "mean_absolute_difference_in_changes_between_members_as_percent_of_their_mean_size": 24.5}, "HSE06 against r²SCAN+rVV10": {"on_each_member's_sign": {"agree": 6, "disagree": 0}, "on_each_pair's_order": {"agree": 13, "disagree": 0, "too_close_to_tell": 2}, "mean_difference": -3.68, "mean_absolute_difference_as_percent_of_the_mean_size": 4.4, "mean_absolute_difference_in_changes_between_members_as_percent_of_their_mean_size": 6.0}}}, {"quantity": "the polarisation that reverses by the layered hexagonal structure, in μC/cm²", "methods_and_checks": ["DFT, from structures that the learned potential PET-MAD proposed. Each semilocal functional has its own relaxations, and any other method is a single point on those of r²SCAN+rVV10. The nearest checks against measurements follow, for r²SCAN+rVV10. The polarisation, against the remanent one of AlScN, AlBN, AlYN, AlGdN, GaScN and ZnMgO films: 7% off on 15 values (mark 10%); the changes are 37% off; 6 of 6 go the right way. This met our marks."], "members": [{"member": "n = 0 (Al48N48)", "r²SCAN+rVV10": 135.0, "r²SCAN": 134.7, "PBEsol": 133.8, "LDA": 136.0}, {"member": "n = 2 (Al44Zn2Ti2N48)", "r²SCAN+rVV10": 133.3, "r²SCAN": 133.1, "PBEsol": 132.2, "LDA": 134.4}, {"member": "n = 4 (Al40Zn4Ti4N48)", "r²SCAN+rVV10": 130.5, "r²SCAN": 130.4, "PBEsol": 129.5, "LDA": 131.4}, {"member": "n = 6 (Al36Zn6Ti6N48)", "r²SCAN+rVV10": 129.3, "r²SCAN": 129.1, "PBEsol": 128.3, "LDA": 130.2}, {"member": "n = 8 (Al32Zn8Ti8N48)", "r²SCAN+rVV10": 128.8, "r²SCAN": 128.6, "PBEsol": 128.0, "LDA": 129.8}, {"member": "n = 12 (Al24Zn12Ti12N48)", "r²SCAN+rVV10": 124.8, "r²SCAN": 124.9, "PBEsol": 124.3, "LDA": 125.8}], "agreement": {"margin": 0.3, "all methods": {"on_each_member's_sign": {"agree": 6, "disagree": 0}, "on_each_pair's_order": {"agree": 14, "disagree": 0, "too_close_to_tell": 1}}, "r²SCAN against r²SCAN+rVV10": {"on_each_member's_sign": {"agree": 6, "disagree": 0}, "on_each_pair's_order": {"agree": 15, "disagree": 0}, "mean_difference": -0.15, "mean_absolute_difference_as_percent_of_the_mean_size": 0.1, "mean_absolute_difference_in_changes_between_members_as_percent_of_their_mean_size": 3.5}, "PBEsol against r²SCAN+rVV10": {"on_each_member's_sign": {"agree": 6, "disagree": 0}, "on_each_pair's_order": {"agree": 14, "disagree": 0, "too_close_to_tell": 1}, "mean_difference": -0.933, "mean_absolute_difference_as_percent_of_the_mean_size": 0.7, "mean_absolute_difference_in_changes_between_members_as_percent_of_their_mean_size": 6.7}, "LDA against r²SCAN+rVV10": {"on_each_member's_sign": {"agree": 6, "disagree": 0}, "on_each_pair's_order": {"agree": 15, "disagree": 0}, "mean_difference": 0.983, "mean_absolute_difference_as_percent_of_the_mean_size": 0.8, "mean_absolute_difference_in_changes_between_members_as_percent_of_their_mean_size": 2.0}}}]}